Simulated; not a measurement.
{"formula": "NbV3Sn2C2", "space_group": "P3m1", "property": "electric field gradients and quadrupole couplings", "method": {"name": "r²SCAN", "program": "dft", "known_error": "In our tests on 74 crystals, none a known magnet or with a U, 83 quadrupole couplings lay typically 10% from the measured ones, but small ones can be far off, and in four salts with nearly degenerate d orbitals Fe's Mössbauer splittings were mostly 1.6 to 3 times too large."}, "notes": ["The gradients are for atoms at rest. Vzz is the tensor's principal value of largest size. A coupling is the size of eQVzz/h, for the isotope's tabulated quadrupole moment Q (Stone, IAEA, INDC(NDS)-0833, 2021). A site's number counts its element's sites in the structure's order.", "Spin–orbit coupling is left out, which can move the gradients at and beside Sn. In our tests it moved some heavy elements' by next to nothing, and Bi's in Bi₂Se₃ by over half.", "The gradients are those of the magnetic state, whose order, uneven filling of the orbitals or slight distortion can give a site a gradient or an asymmetry that the structure's symmetry forbids. Where it makes a site's atoms differ, the largest is given. An NQR line leaves out the hyperfine field of that order, which would split it.", "The remaining notes are on the crystal's structure and ground state.", "r²SCAN puts grey tin, the reference for Sn, about 0.1 eV per atom too far below white tin, the metal (against the real difference in Mehl et al., arXiv:2010.07168). So a metal's formation energy can be about 0.1 eV too high for each Sn atom, as our fit to measured intermetallics also finds, with a wide scatter. That changes its energy above the hull only where elemental Sn is a competing phase."], "caution": "The crystal's structure or ground state is in some doubt; see the notes after the results.", "values": {"sites": {"Nb": {"Vzz_1e21_V_per_m2": 2.96, "asymmetry": 0.0, "Vzz_axis": "along c", "isotope": "93Nb", "quadrupole_coupling_size_MHz": 22.9, "highest_NQR_line_MHz": 3.82}, "V1": {"Vzz_1e21_V_per_m2": 1.79, "asymmetry": 0.0, "isotope": "51V", "quadrupole_coupling_size_MHz": 2.25, "highest_NQR_line_MHz": 0.481}, "V2": {"Vzz_1e21_V_per_m2": 1.61, "asymmetry": 0.0, "isotope": "51V", "quadrupole_coupling_size_MHz": 2.03, "highest_NQR_line_MHz": 0.435}, "V3": {"Vzz_1e21_V_per_m2": 0.49, "asymmetry": 0.0, "isotope": "51V", "quadrupole_coupling_size_MHz": 0.619, "highest_NQR_line_MHz": 0.133}, "Sn1": {"Vzz_1e21_V_per_m2": -27.3, "asymmetry": 0.0}, "Sn2": {"Vzz_1e21_V_per_m2": -26.7, "asymmetry": 0.0}, "C1": {"Vzz_1e21_V_per_m2": 0.18, "asymmetry": 0.0}, "C2": {"Vzz_1e21_V_per_m2": 0.23, "asymmetry": 0.0}}}, "structure": {"cell": {"a": 3.145, "c": 13.162}, "sites": [["Nb", "1a", 0, 0, 0], ["V", "1a", 0, 0, 0.3496], ["V", "1b", "1/3", "2/3", 0.4955], ["V", "1b", "1/3", "2/3", 0.8343], ["Sn", "1a", 0, 0, 0.6658], ["Sn", "1b", "1/3", "2/3", 0.1804], ["C", "1c", "2/3", "1/3", 0.4226], ["C", "1c", "2/3", "1/3", 0.9064]], "relaxed_in": "r²SCAN", "starting_structure": "a calculated one from the Open Quantum Materials Database"}, "ground_state": {"method": "r²SCAN", "program": "dft", "energy_above_hull_meV_per_atom": 42, "magnetic_order": "antiferromagnetic", "kind_of_order_is_decided_in_this_method": false}, "notes_on_the_results": {"notes": ["By Löwdin's projections, Nb's d orbitals hold 4.24 electrons, and dxy + dx²−y² − (dxz + dyz)/2 − dz² is −0.02, with z along the axis of Vzz. These counts move charge from anions to cations, so they compare only between sites with like neighbours, and to about 0.03 electron. A positive imbalance makes Vzz more positive, but uneven p orbitals, which aren't counted, often outweigh it.", "At V1, V2, V3, Sn1, Sn2, C1 and C2, a coarser mesh of k-points may change the gradient by up to a quarter, or by 0.04 × 10²¹ V/m² where it is small.", "The remaining notes are on the crystal's structure and ground state.", "The magnetic order is undecided, since the lowest states are too close to rank with confidence. Only some starts reach its moments, and DFT often gives such a metal moments that the real one lacks, so this one's may not be real."]}, "run_times": {"this_property": ["r²SCAN single point with electric field gradients, 2 runs (16 atoms, spin-polarised): 54 s (512 k-points) and 1.9 min (882 k-points) on 16 vCPUs (AMD EPYC).", "r²SCAN single point (16 atoms, 486 k-points, spin-polarised): 58 s on 16 vCPUs (AMD EPYC).", "Together these used 61 vCPU-minutes."]}}